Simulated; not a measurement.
{"formula": "Na2ThF6", "space_group": "P321", "property": "Seebeck coefficient against doping and temperature", "of": {"carriers": "electrons"}, "method": {"name": "Boltzmann equation at a constant relaxation time, on HSE06's bands with spin–orbit coupling, as our own script fitted them to its levels and r²SCAN's", "program": "The DFT code and BoltzTraP2 26.3.1", "known_error": "In our only tests with gaps over 1 eV in r²SCAN, on three oxides and TiCoSb, whose gaps reach 2.2 eV, it fell short of all 14 measured coefficients, typically by a third."}, "notes": ["BoltzTraP2 interpolated the bands from 71 k-points that symmetry leaves distinct, and misses further points near the edges by about 1 meV.", "Each mass is that of one parabolic band with as many electrons and the same conductivity or Seebeck coefficient.", "The values without an axis are for grains of all orientations side by side.", "While one sign of carrier conducts, the coefficient depends on how the relaxation time changes with energy, and not on its length. The second set of values has scattering in proportion to the density of states, which in doped crystals missed measurements by more, nearly always falling short, and sometimes had the wrong sign.", "The highest power factor is sought among the dopings of 10¹⁷ to 10²¹ per cm³ that give the coefficient the carriers' own sign, and leave the Fermi level within 0.5 eV of the gap.", "Doping only moves the Fermi level in the static crystal's bands, which is crude at 10²¹ per cm³. Phonon drag and polarons are left out, and whether the crystal can be so doped or so heated isn't calculated.", "The remaining notes are on the crystal's structure and ground state.", "The gap of a halide in r²SCAN is typically 25 to 35% too narrow, by our tests.", "With spin–orbit coupling a gap in r²SCAN is usually too narrow, so it needn't be nearer the real one than the gap without."], "values": {"net_doping_per_cm3": [1e+18, 1e+19, 1e+20, 1e+21], "seebeck_coefficient_microvolt_per_K": {"300 K": [-529, -333, -156, -48], "600 K": [-675, -477, -284, -115], "900 K": [-756, -557, -360, -172]}, "seebeck_coefficient_with_scattering_by_density_of_states_microvolt_per_K": {"300 K": [-457, -262, -86, 41], "600 K": [-604, -406, -212, -36], "900 K": [-688, -490, -292, -99]}, "seebeck_coefficient_by_axis_microvolt_per_K": {"a": {"300 K": [-523, -327, -148, -24], "600 K": [-659, -461, -267, -91], "900 K": [-732, -534, -336, -144]}, "c": {"300 K": [-537, -341, -166, -72], "600 K": [-694, -496, -303, -138], "900 K": [-778, -580, -383, -197]}}, "conductivity_over_relaxation_time_1e18_per_ohm_m_s": {"300 K": [0.016, 0.16, 1.3, 5.0], "600 K": [0.0048, 0.048, 0.44, 2.6], "900 K": [0.002, 0.02, 0.19, 1.5]}, "conductivity_over_relaxation_time_by_axis_1e18_per_ohm_m_s": {"a": {"300 K": [0.014, 0.14, 1.1, 3.7], "600 K": [0.0039, 0.039, 0.36, 2.0], "900 K": [0.0015, 0.015, 0.14, 1.0]}, "c": {"300 K": [0.02, 0.19, 1.7, 7.4], "600 K": [0.0066, 0.066, 0.62, 4.0], "900 K": [0.0031, 0.03, 0.3, 2.4]}}, "fermi_level_above_the_conduction_band_bottom_eV": {"300 K": [-0.1, -0.04, 0.04, 0.13], "600 K": [-0.3, -0.18, -0.06, 0.07], "900 K": [-0.55, -0.37, -0.19, 0.0]}, "conductivity_mass_in_electron_masses": {"300 K": [1.8, 1.8, 2.2, 5.7], "600 K": [5.9, 5.9, 6.4, 11], "900 K": [14, 14, 14, 19]}, "seebeck_mass_in_electron_masses": {"300 K": [1.3, 1.3, 1.4, 1.6], "600 K": [2.0, 2.0, 2.1, 2.1], "900 K": [2.5, 2.5, 2.5, 2.5]}, "highest_power_factor_over_relaxation_time_1e10_W_per_m_K2_s": {"300 K": 3.2, "600 K": 4.5, "900 K": 4.6}, "doping_at_that_power_factor_per_cm3": {"300 K": 1e+20, "600 K": 4e+20, "900 K": 7e+20}, "seebeck_coefficient_at_that_power_factor_microvolt_per_K": {"300 K": -159, "600 K": -186, "900 K": -196}, "gap_of_these_bands_eV": 8.92}, "structure": {"cell": {"a": 5.946, "c": 3.838}, "sites": [["Na", "2d", "1/3", "2/3", 0.4111], ["Th", "1a", 0, 0, 0], ["F", "3e", 0.618, 0, 0], ["F", "3f", 0.2536, 0, 0.5]], "relaxed_in": "r²SCAN", "starting_structure": "a calculated one from the Materials Project"}, "ground_state": {"method": "r²SCAN", "program": "dft", "energy_above_hull_meV_per_atom": 0, "magnetic_order": "none"}, "notes_on_the_results": {"notes": ["The bands are r²SCAN's, corrected by a fit to HSE06's own levels at 46 k-points. Near the edges the fit misses a point that is left out of it by about 2 meV, on average.", "The bands have a gap of 8.92 eV, against a gap of 7.20 eV in r²SCAN with spin–orbit coupling. HSE06 places f bands only roughly, so these results would be unreliable if the narrow f bands of Th lay near a band edge, which this calculation doesn't tell.", "Within 0.3 eV of their bottom, the conduction bands have minima at Γ (one valley) and at A (one valley, 0.21 eV higher). Valleys with a barrier of under 15 meV between them count as one."]}, "run_times": {"this_property": ["r²SCAN+SOC single point with band energies, 3 runs (9 atoms, 96 k-points): from 7 s (bands at 24 k-points) to 12 s (bands at 54 k-points) on 16 vCPUs (AMD EPYC), summing to 30 s.", "r²SCAN+SOC single point with band energies (9 atoms, 96 k-points, bands at 12 k-points): 19 s on 4 vCPUs (AMD EPYC).", "Gaussian-process model of a hybrid's correction to the bands, 3 runs: 2 to 3 s each on 4 vCPUs (AMD EPYC), summing to 7 s.", "HSE06+SOC single point with band energies, 2 runs (9 atoms, 60 k-points, light settings): 84 s (bands at 15 k-points) and 2.0 min (bands at 19 k-points) on 16 vCPUs (AMD EPYC).", "BoltzTraP2, band interpolation and Boltzmann transport (9 atoms, 32 bands, 71 irreducible k-points): 15 s on 4 vCPUs (AMD EPYC).", "BoltzTraP2, band interpolation and search for valleys (9 atoms, 32 bands, 71 irreducible k-points): 3 s on 4 vCPUs (AMD EPYC).", "Together these used 65 vCPU-minutes."]}}